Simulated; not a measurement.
{"formula": "Li", "space_group": "P6_3/mmc", "property": "orbital make-up of the electronic states", "method": {"name": "r²SCAN, with Löwdin's projections of the states", "program": "our DFT code", "known_error": "In our tests on 61 crystals, our DFT code and VASP agreed within 0.05 eV on a centre and 1 point on a share nine times in ten, but another choice of orbitals often changes a share by 10 to 60% of itself, and typically moves a centre by 0.1 eV, or by 0.3 for an early metal's d and 0.7 for a metal's p."}, "notes": ["Densities of states are of both spins, and are converged to about 5%, except beside narrow peaks and in dips. Those at the Fermi level are averaged over about 0.1 eV, so beside a steep edge they take in its tail."], "structure": {"cell": {"a": 3.103, "c": 5.033}, "sites": [["Li", "2c", "1/3", "2/3", 0.25]], "relaxed_in": "r²SCAN", "starting_structure": "a calculated one from the Materials Project"}, "values": {"states_at_the_fermi_level_per_eV_per_atom": 0.46, "mean_states_per_eV_per_atom_in_ranges_from_the_fermi_level": {"−1.5 to 0 eV": 0.36, "−0.3 to 0 eV": 0.44, "0 to 0.3 eV": 0.46, "0 to 1.5 eV": 0.44}}, "ground_state": {"method": "r²SCAN", "program": "our DFT code", "energy_above_hull_meV_per_atom": 0, "magnetic_order": "none"}, "notes_on_the_results": {"notes": ["This analysis names no shell of its elements.", "Within 1.5 eV of the Fermi level the density of states, per eV and atom and averaged over about 0.1 eV, is highest (0.48) at +1.20 eV. Within 1.5 eV of the Fermi level it is lowest (0.29) at the lower end of that range."]}, "run_times": {"this_property": ["Our DFT code, r²SCAN single point with density of states (2 atoms, 1,183 k-points, 7,488-point k-mesh for the density of states): 3 s on 4 vCPUs (AMD EPYC)."]}}